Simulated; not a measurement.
{"formula": "Si3C", "space_group": "P-4m2", "property": "phonon spectrum", "method": {"name": "harmonic phonons by finite displacements in r²SCAN", "program": "The DFT code for the forces and phonopy 4.13 for the interpolation, with our own scripts for the force constants and sums", "known_error": "In our tests on crystals that r²SCAN makes metals without moments, the entropy at 298 K was typically 2% from the measured one and at worst 13% too low (13 crystals), the highest optical frequency at Γ, without any longitudinal shift, typically 4% and at worst 14% (14), and the zone's boundary wasn't tested."}, "notes": ["The force constants are from frozen waves at 10 distinct wavevectors, on a superlattice that is at least 13 Å across.", "The electrons are smeared by 0.15 eV, which weakens any anomaly that comes from the Fermi surface.", "The sums over the modes are given whether or not the crystal survives to each temperature, and leave out anharmonicity, thermal expansion and the electrons' part.", "The k-points can move a metal's low modes far: in our tests a denser mesh raised one by half in one metal, and made a large imaginary one real in another.", "An instability that the Fermi surface causes between the calculated wavevectors could be missed, as could a weak one to a uniform strain.", "The Debye temperature is that of a Debye spectrum with the same mean frequency, and can lie far from the usual one, which rests on the sound waves.", "The dispersion's lines are in the reciprocal axes of the conventional cell, and run from Γ up to the wave that doubles the primitive cell. A point with * is interpolated, which is least sure for the lowest branches, and can make a real mode imaginary."], "caution": "Some of these results are doubtful; see the notes after them.", "values": {"has_imaginary_modes": false, "highest_frequency_cm-1": 685, "optical_frequencies_at_gamma_cm-1": [205, 205, 465, 524, 527, 527, 610, 610, 630], "frequencies_at_zone_boundary_cm-1": {"R": [127, 140, 162, 164, 427, 461, 500, 541, 546, 607, 612, 623], "Z": [150, 150, 201, 201, 285, 318, 518, 518, 582, 618, 618, 685], "X": [151, 208, 237, 273, 353, 370, 475, 528, 556, 595, 636, 643], "M": [207, 207, 207, 246, 454, 497, 514, 514, 549, 562, 592, 592], "A": [246, 246, 276, 330, 374, 438, 482, 482, 558, 570, 624, 624]}, "dispersion_cm-1": {"(ζ, 0, 0)": {"ζ = 0": [0, 0, 0, 205, 205, 465, 524, 527, 527, 610, 610, 630], "ζ = 1/8*": [59, 75, 117, 210, 238, 453, 504, 526, 545, 608, 620, 634], "ζ = 1/4*": [107, 147, 213, 216, 292, 424, 483, 525, 556, 605, 631, 646], "ζ = 3/8*": [138, 207, 213, 267, 328, 394, 473, 526, 557, 599, 637, 646], "ζ = 1/2": [151, 208, 237, 273, 353, 370, 475, 528, 556, 595, 636, 643]}, "(ζ, ζ, 0)": {"ζ = 0": [0, 0, 0, 205, 205, 465, 524, 527, 527, 610, 610, 630], "ζ = 1/8*": [89, 104, 160, 236, 247, 443, 490, 533, 548, 606, 631, 634], "ζ = 1/4": [166, 179, 266, 272, 317, 420, 465, 539, 553, 597, 630, 650], "ζ = 3/8*": [202, 213, 240, 256, 408, 456, 486, 535, 549, 579, 608, 623], "ζ = 1/2": [207, 207, 207, 246, 454, 497, 514, 514, 549, 562, 592, 592]}, "(0, 0, ζ)": {"ζ = 0": [0, 0, 0, 205, 205, 465, 524, 527, 527, 610, 610, 630], "ζ = 1/8*": [48, 48, 82, 207, 207, 446, 526, 526, 539, 611, 611, 638], "ζ = 1/4*": [94, 94, 161, 209, 209, 408, 523, 523, 561, 614, 614, 658], "ζ = 3/8*": [132, 132, 206, 206, 234, 361, 520, 520, 576, 617, 617, 677], "ζ = 1/2": [150, 150, 201, 201, 285, 318, 518, 518, 582, 618, 618, 685]}}, "density_of_states": {"bin_width_cm-1": 40, "percent_of_modes": [0, 0, 1, 5, 8, 11, 8, 3, 2, 4, 6, 3, 8, 15, 5, 17, 4, 0]}, "mean_frequency_cm-1": 417, "mean_frequency_by_element_cm-1": {"Si": 371, "C": 557}, "debye_temperature_of_the_mean_frequency_K": 801, "widest_gap_cm-1": 0, "zero_point_energy_meV_per_atom": 77.6, "vibrational_free_energy_meV_per_atom": {"50 K": 78, "100 K": 77, "200 K": 71, "298 K": 60, "600 K": -10, "1000 K": -157}, "vibrational_entropy_J_per_K_mol_atoms": {"50 K": 0.4, "100 K": 2.4, "200 K": 8.4, "298 K": 14.5, "600 K": 28.9, "1000 K": 40.9}, "isochoric_heat_capacity_J_per_K_mol_atoms": {"50 K": 1.2, "100 K": 5.2, "200 K": 12.9, "298 K": 17.7, "600 K": 22.7, "1000 K": 24.1}, "isochoric_specific_heat_at_298_K_J_per_g_K": 0.734, "mean_on_site_force_constant_N_per_m": {"Si": 270, "C": 233}, "rms_displacement_along_one_axis_at_298_K_Å": {"Si": 0.068, "C": 0.069}, "rms_displacement_along_one_axis_at_0_K_Å": {"Si": 0.046, "C": 0.054}, "rms_displacement_by_axis_at_298_K_Å": {"Si": {"c": 0.065, "perpendicular to c": 0.069}, "C": {"c": 0.069, "perpendicular to c": 0.07}}}, "structure": {"cell": {"a": 3.429, "c": 5}, "sites": [["Si", "1a", 0, 0, 0], ["Si", "2g", 0, 0.5, 0.297], ["C", "1c", 0.5, 0.5, 0.5]], "relaxed_in": "r²SCAN", "starting_structure": "an ordered model of a disordered alloy, made by putting other elements into a structure from the Materials Project or the Crystallography Open Database and relaxing it with the learned potential PET-OMat"}, "ground_state": {"method": "r²SCAN", "program": "dft", "energy_above_hull_meV_per_atom": 412, "magnetic_order": "none"}, "notes_on_the_results": {"notes": ["The zone's boundary is listed only where a wave doubles the cell. The softest mode there has 100% of its kinetic energy on Si, and moves the atoms mostly perpendicular to c. Si moves furthest.", "The spectrum has no gap wider than 6 cm⁻¹.", "It's calculated as a metal, without LO–TO splitting, so if the real crystal has a gap, the top of each band of modes may be too low."]}, "run_times": {"this_property": ["r²SCAN single point (4 atoms, 2,304 k-points): 12 s on 4 vCPUs (AMD EPYC).", "r²SCAN single point, 41 runs: from 7 s (4 atoms, 2,304 k-points) to 45 s (16 atoms, 576 k-points) on 16 vCPUs (AMD EPYC), summing to 12 min.", "phonopy, phonon spectrum and thermal properties from given force constants (4 atoms): 2 s on 4 vCPUs (AMD EPYC).", "phonopy, phonon density of states from given force constants (4 atoms): 3 s on 4 vCPUs (AMD EPYC).", "phonopy, phonon dispersion from given force constants (4 atoms): 1 s on 4 vCPUs (AMD EPYC).", "Together these used 3.3 vCPU-hours."]}}